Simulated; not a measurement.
{"formula": "C9H10N2S", "space_group": "P-1", "property": "orbital make-up of the electronic states", "method": {"name": "r²SCAN+rVV10, with Löwdin's projections of the states", "program": "our DFT code", "known_error": "In our tests on 61 crystals, our DFT code and VASP agreed within 0.05 eV on a centre and 1 point on a share nine times in ten, but another choice of orbitals often changes a share by 10 to 60% of itself, and typically moves a centre by 0.1 eV, or by 0.3 for an early metal's d and 0.7 for a metal's p."}, "notes": ["Our DFT code projects the states on free atoms' orbitals, made orthogonal by Löwdin's method, and our own script averages over energy, so counts and shares are approximate.", "A shell's centre is the mean energy of the middle 80% of its filled states, over all its element's atoms, and its marks are the means around their 10% and 90% points. Its count includes its share of the bonds, so a formally empty shell has one too.", "Energies are from the valence-band top, and states are counted down to −12 eV. A shell may have gaps between its marks, so its centre is a mean and needn't be a level. Weight in a distant band can pull a mark far out, and the centre too.", "The shares of the highest filled and the lowest empty state are means over any states that are degenerate with them. Those within 0.3 eV can differ, since a flatter band nearby can outweigh that state.", "The rest of the states lies in shells that aren't named, such as most elements' outer s, or in no orbital, as between the atoms.", "The remaining notes are on the crystal's structure and ground state.", "In a crystal of molecules, the gap in r²SCAN+rVV10 was typically 35 to 45% narrower than by G₀W₀ in our tests."], "caution": "Some of these results are doubtful; see the notes after them.", "structure": {"cell": {"a": 6.698, "b": 6.986, "c": 9.426, "alpha": 89.45, "beta": 86.11, "gamma": 65.29}, "sites": [["C", "2i", 0.0052, 0.2544, 0.1767], ["C", "2i", 0.0062, 0.7426, 0.5577], ["C", "2i", 0.0754, 0.7765, 0.3204], ["C", "2i", 0.1364, 0.1901, 0.7102], ["C", "2i", 0.1697, 0.6839, 0.9289], ["C", "2i", 0.2089, 0.2295, 0.4614], ["C", "2i", 0.2801, 0.194, 0.5977], ["C", "2i", 0.3388, 0.6279, 0.6938], ["C", "2i", 0.3837, 0.5479, 0.8437], ["H", "2i", 0.1279, 0.6053, 0.019], ["H", "2i", 0.194, 0.7789, 0.2367], ["H", "2i", 0.1734, 0.8293, 0.9697], ["H", "2i", 0.1873, 0.1623, 0.8183], ["H", "2i", 0.3146, 0.2352, 0.3715], ["H", "2i", 0.38, 0.7618, 0.6732], ["H", "2i", 0.4218, 0.5096, 0.6103], ["H", "2i", 0.4133, 0.3817, 0.8491], ["H", "2i", 0.4475, 0.1692, 0.6156], ["H", "2i", 0.4739, 0.4343, 0.1202], ["N", "2i", 0.0969, 0.7038, 0.6913], ["N", "2i", 0.1468, 0.7439, 0.451], ["S", "2i", 0.2726, 0.1434, 0.1252]], "relaxed_in": "r²SCAN+rVV10", "starting_structure": "a measured one from the Crystallography Open Database"}, "values": {"filled_shells": {"C 2p": {"electrons_per_atom": 2.8, "centre_eV": -5.35, "lower_mark_eV": -9.7, "upper_mark_eV": -1.9}, "H 1s": {"electrons_per_atom": 0.7, "centre_eV": -5.86, "lower_mark_eV": -10.2, "upper_mark_eV": -2.9}, "N 2p": {"electrons_per_atom": 3.4, "centre_eV": -4.95, "lower_mark_eV": -10.7, "upper_mark_eV": -1.0}, "S 3p": {"electrons_per_atom": 4.3, "centre_eV": -1.38, "lower_mark_eV": -5.1, "upper_mark_eV": -0.1}}, "shares_within_0.3_eV_of_the_valence_band_top_percent": {"S 3p": 84, "C 2p": 9, "N 2p": 3, "H 1s": 1, "the rest": 3}, "shares_within_0.3_eV_of_the_conduction_band_bottom_percent": {"C 2p": 61, "S 3p": 15, "N 2p": 13, "H 1s": 6, "the rest": 5}, "shares_of_the_highest_filled_state_percent": {"S 3p": 85, "C 2p": 10, "N 2p": 2, "H 1s": 1, "the rest": 2}, "shares_of_the_lowest_empty_state_percent": {"C 2p": 63, "N 2p": 14, "S 3p": 12, "H 1s": 6, "the rest": 5}}, "ground_state": {"method": "r²SCAN+rVV10", "program": "our DFT code", "energy_above_hull_meV_per_atom": 184, "magnetic_order": "none"}, "notes_on_the_results": {"notes": ["What a shell has below the lowest energy that is counted, as in the 2s bands of N, O and F, is left out, so its count can be short. That limit may run through a band here, so the marks and centres of H 1s and N 2p may depend on it.", "The remaining notes are on the crystal's structure and ground state.", "Its volume ends 8% smaller than in the measured structure from which it began. The calculation leaves out thermal and zero-point expansion."]}, "run_times": {"this_property": ["Our DFT code, r²SCAN+rVV10 single point with density of states (44 atoms, 48 k-points, 486-point k-mesh for the density of states): 65 s on 16 vCPUs (AMD EPYC)."]}}